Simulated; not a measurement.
{"formula": "Ce2Rh3Ge5", "space_group": "Ibam", "property": "electric field gradients and quadrupole couplings", "method": {"name": "r²SCAN", "program": "dft", "known_error": "In our tests on 74 crystals, none a known magnet or with a U, 83 quadrupole couplings lay typically 10% from the measured ones, but small ones can be far off, and in four salts with nearly degenerate d orbitals Fe's Mössbauer splittings were mostly 1.6 to 3 times too large."}, "notes": ["The gradients are for atoms at rest. Vzz is the tensor's principal value of largest size. A coupling is the size of eQVzz/h, for the isotope's tabulated quadrupole moment Q (Stone, IAEA, INDC(NDS)-0833, 2021). A site's number counts its element's sites in the structure's order.", "Spin–orbit coupling is left out, which can move the gradients at and beside Ce. In our tests it moved some heavy elements' by next to nothing, and Bi's in Bi₂Se₃ by over half.", "The gradients are those of the magnetic state, whose order, uneven filling of the orbitals or slight distortion can give a site a gradient or an asymmetry that the structure's symmetry forbids. Where it makes a site's atoms differ, the largest is given. An NQR line leaves out the hyperfine field of that order, which would split it.", "The remaining notes are on the crystal's structure and ground state.", "r²SCAN leaves the 4f electron of trivalent Ce at the Fermi level, which can make an insulator a metal. A partly filled 4f shell has several states in r²SCAN, and a calculation can end in one that is up to 0.1 eV per atom above the lowest.", "r²SCAN can give a metal moments that are too large, or that the real one lacks, and can choose the wrong order."], "caution": "Some of these results are doubtful; see the notes after them.", "values": {"sites": {"Ce": {"Vzz_1e21_V_per_m2": null}, "Rh1": {"Vzz_1e21_V_per_m2": -4.47, "asymmetry": 0.17}, "Rh2": {"Vzz_1e21_V_per_m2": -3.48, "asymmetry": 0.67}, "Ge1": {"Vzz_1e21_V_per_m2": 6.7, "asymmetry": 0.13, "Vzz_axis": "along c", "isotope": "73Ge", "quadrupole_coupling_size_MHz": 31.7, "highest_NQR_line_MHz": 5.28}, "Ge2": {"Vzz_1e21_V_per_m2": 8.19, "asymmetry": 0.95, "Vzz_axis": "at 68° to its shortest bond (to Rh)", "isotope": "73Ge", "quadrupole_coupling_size_MHz": 38.8, "highest_NQR_line_MHz": 5.97}, "Ge3": {"Vzz_1e21_V_per_m2": -10.4, "asymmetry": 0.01, "Vzz_axis": "at 28° to its shortest bond (to Rh)", "isotope": "73Ge", "quadrupole_coupling_size_MHz": 49.3, "highest_NQR_line_MHz": 8.22}}}, "structure": {"cell": {"a": 10.117, "b": 12.013, "c": 6.058}, "sites": [["Ce", "8j", 0.231, 0.3671, 0], ["Rh", "4a", 0, 0, 0.25], ["Rh", "8j", 0.1077, 0.6409, 0], ["Ge", "4b", 0.5, 0, 0.25], ["Ge", "8g", 0, 0.2235, 0.25], ["Ge", "8j", 0.158, 0.1002, 0]], "relaxed_in": "r²SCAN", "starting_structure": "a calculated one from the Materials Project"}, "ground_state": {"method": "r²SCAN", "program": "dft", "energy_above_hull_meV_per_atom": 0, "magnetic_order": "ferrimagnetic", "kind_of_order_is_decided_in_this_method": false}, "notes_on_the_results": {"notes": ["In 10²¹ V/m², Vzz comes out as +3.45 (asymmetry 0.86) at Ce. That isn't given as a value, since the f shell may be partly filled, and this calculation can't be relied on for which of its orbitals are filled.", "At Rh1 and Rh2, a coarser mesh of k-points may change the gradient by up to a quarter, or by 0.04 × 10²¹ V/m² where it is small.", "Where the asymmetry is near 1, Vzz's sign and axis say little.", "The remaining notes are on the crystal's structure and ground state.", "The magnetic order is undecided, since the lowest states are too close to rank with confidence."]}, "run_times": {"this_property": ["r²SCAN single point with electric field gradients (20 atoms, 540 k-points, spin-polarised): 15 min on 32 vCPUs (AMD EPYC).", "r²SCAN single point with electric field gradients, 3 runs (20 atoms, 256 k-points, spin-polarised): 10 min each on 16 vCPUs (AMD EPYC), summing to 30 min.", "r²SCAN single point (20 atoms, 256 k-points, spin-polarised): 8.6 min on 16 vCPUs (AMD EPYC).", "Together these used 18 vCPU-hours."]}}